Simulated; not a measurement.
{"formula": "BaAl2Ge2O8", "space_group": "C2/c", "property": "point defect", "of": {"defect": "Ga on Ge's site", "site": ["Ge", "8f", 0.1389, 0.0693, 0.8946]}, "method": {"name": "r²SCAN supercell at one k-point, searched from several starting structures in PBEsol, relaxed in VASP, given its energies by single points in our DFT code, corrected for its size, and set against HSE06's band edges", "program": "VASP 6.6.1 for the supercells' structures, with our DFT code for their energies, our DFT code for the band edges and the permittivity, and pydefect 0.10.1 for the correction", "known_error": "Twenty-four acceptors' levels were 0.26 eV from measured ones on average, and mostly too deep, and localised holes were up to 0.8 eV too deep; formation energies were 0.5 eV off for Schottky and Frenkel pairs, nearly all in halides, and a like calculation of neutral oxygen vacancies was 0.8 eV off. All those tests but the oxygen vacancies' had VASP's energies for the supercells, and not our DFT code's. The cells weren't relaxed again in our DFT code, which would usually change the energies only slightly. A capture's relaxation and emission peak are more sensitive to that."}, "notes": ["This Ga has no valence electron left to give once the defect's charge is −1, so at +1 the further holes are on the host's atoms, some of which may have formed a new bond. Only the nearest neighbours are listed, so longer bonds may be left out. HSE06 often makes so wide a gap too narrow, by a few tenths of an eV or, in the widest, by over 2 eV, so levels may lie further from one edge or both than is given, and one just inside the true gap may be missed. The edges' error also passes into the formation energies of charged states, and of those with a shallow or localised carrier.", "The remaining notes are on the crystal's structure and ground state.", "A real form can lie above another if it is made at high pressure or temperature. DFT can also misrank two forms, as r²SCAN puts rutile above anatase, and hcp Co above bcc.", "The gap in r²SCAN is typically 20 to 30% too narrow, by our tests."], "caution": "Some of these results are doubtful; see the notes after them.", "structure": {"cell": {"a": 13.64, "b": 13.405, "c": 8.829, "beta": 100.95}, "sites": [["Ba", "8f", 0.1843, 0.2497, 0.2112], ["Al", "8f", 0.0769, 0.1308, 0.5255], ["Al", "8f", 0.1367, 0.4305, 0.8914], ["Ge", "8f", 0.0769, 0.3677, 0.5228], ["Ge", "8f", 0.1389, 0.0693, 0.8946], ["O", "8f", 0.0518, 0.3742, 0.9916], ["O", "8f", 0.0524, 0.1238, 0.9919], ["O", "8f", 0.1053, 0.2489, 0.4606], ["O", "8f", 0.1226, 0.4408, 0.3889], ["O", "8f", 0.1267, 0.059, 0.3921], ["O", "8f", 0.142, 0.1192, 0.7142], ["O", "8f", 0.1425, 0.3809, 0.7107], ["O", "8f", 0.249, 0.3826, 0.9987]], "relaxed_in": "r²SCAN", "starting_structure": "a measured one from the Crystallography Open Database"}, "values": {"host_band_gap_eV": 5.93, "stable_charges": [1, 0, -1], "transition_levels": [{"charges": "+1/0", "above_valence_band_eV": null, "below_conduction_band_eV": null}, {"charges": "0/-1", "above_valence_band_eV": 2.25, "below_conduction_band_eV": 3.68, "kind": "hole localised at the defect"}], "formation_energy_with_fermi_level_at_valence_band_top_eV": {"+1": null, "0": 1.8, "-1": 4.05}, "formation_energy_with_fermi_level_in_mid_gap_eV": 1.08, "growth_for_these_energies": {"favours_the_defect": "most", "chemical_potentials_from_elements_at_0_K_eV": {"Ga": -3.6, "Ge": -3.52}, "in_equilibrium_with": ["O₂ gas at 1000 K and 1 bar", "solid Ba₇Al₆₄O₁₀₃ from the Materials Project", "solid Ba₃Al₁₀GeO₂₀ (structure by analogy)", "solid Ba₃Ga₁₀GeO₂₀ (structure by analogy)"]}, "unpaired_electrons": {"+1": null, "0": 1, "-1": 0}, "capture_of_a_carrier": {"charge_before": 0, "captures": "electron", "zero_phonon_line_eV": 3.67, "relaxation_energy_eV": 1.66, "mean_phonon_energy_meV": 56, "huang_rhys_factor": 29.7, "classical_barrier_to_nonradiative_capture_eV": 0.61, "emission_peak_if_radiative_eV": 2.02, "emission_width_at_300_K_eV": 0.8}}, "ground_state": {"method": "r²SCAN", "program": "our DFT code", "energy_above_hull_meV_per_atom": 8, "magnetic_order": "none"}, "notes_on_the_results": {"notes": ["Charges from +1 to −1 were calculated, in a supercell of 104 atoms whose images lie 12.1 Å apart. There, at one mean-value k-point, away from Γ, VASP relaxed ten defect structures with PBEsol, and then, with r²SCAN, the best at each charge that the defect held. A relaxation stops, often at its first step in the second functional, once it is predicted to gain under 4 meV more in the first or 8 meV in the second, and that gain is counted. One that runs out of steps may have up to 50 meV left. The size correction (after Kumagai and Oba) uses a static permittivity of 6.1 to 9.1 by axis. Of two sites it is on the one that is lowest at a charge of −1, by 0.11 eV in PBEsol. Its other charges were started only there, and on another site its levels may differ.", "Aligned by the mean electrostatic potential, HSE06's valence-band top lies 0.84 eV below r²SCAN's, and its conduction-band bottom 0.32 eV above r²SCAN's, whose gap is 4.77 eV with the supercell's settings. Unless it is said below, a deep level stays put while those edges move, so its depth changes by that edge's shift.", "The formation energies and levels are from single points in our DFT code with r²SCAN, at the same k-point, on the structures that VASP relaxed: the perfect cell's and the defect's at charges of +1, 0 and −1, and also as the trapped hole distorts it. The elements' energies are our DFT code's too, as the chemical potentials are. The structures, the spins, the orbitals that decide which states count and the relaxation that follows a capture are VASP's. So are r²SCAN's own gap and band edges above, and the energy by which the perfect crystal traps a carrier, which therefore compares only roughly with the energies here.", "The level (+1/0) isn't settled, since if the localised hole comes out too deep, it comes out too near the valence band. At the level (0/−1) the hole is localised on a pair of O that were 2.99 Å apart. Its energy is taken from the orbital that it empties, in the distorted cell with that orbital filled, since r²SCAN would spread it out, and moves with the valence-band top from r²SCAN to HSE06.", "At a charge of −1, it has 4 O at 1.81 to 1.85 Å, where Ge had 4 O at 1.73 to 1.76 Å. At a charge of +1, it has 4 O at 1.73 to 1.97 Å, where Ge had 4 O at 1.73 to 1.76 Å, and lies 0.3 Å off the site, and one O atom has moved 1.0 Å off its site. At a charge of 0 the defect has the localised hole. It is shared by two O, which close from 2.99 to 2.47 Å and hold 54% and 38% of its orbital.", "At a charge of 0 the defect can capture an electron from the conduction-band bottom, which frees 3.67 eV. The atoms then move, by 6.0 amu^½ Å in mass-weighted distance, and give 1.66 eV to phonons, so the emission peaks at 2.02 eV. Of that relaxation, 0.41 eV is the correction for the cell's size, mostly for the ions' polarisation beyond it. The motion and its forces are only those within the cell. By the forces that set off that motion, the phonons' mean energy is 56 meV, and so the Huang–Rhys factor is 30. That makes the band 0.72 eV wide at half its height in the cold, and 0.80 eV at 300 K. The two states' parabolas cross 0.61 eV up, which is the classical barrier to capture without light. Any error in HSE06's gap passes into these energies. Stiff modes rule the phonons' mean energy, so the Huang–Rhys factor is a lower bound. The electron is taken from its band's edge, though by this method it first traps itself in this crystal, by 0.46 eV, which would lower the zero-phonon line by as much. In our tests in GaN, this method's emission peaks were 0.15 to 0.9 eV too low.", "By this method a hole also traps itself in the perfect crystal, by 0.93 eV, so no more than the rest of its depth binds it to the defect.", "O₂ is taken as no richer than at 1000 K and 1 bar, and all else is at 0 K. With the Fermi level less than 1.88 eV below the conduction-band bottom its energy is below zero, so it would form until it had pushed the Fermi level back.", "With two or more holes, this defect may have a lower structure than the search found, since two O atoms can then bond, and not every pair was tried. So the values that this is likeliest to change aren't given, and the others are for the structures that were found.", "The remaining notes are on the crystal's structure and ground state.", "The crystal lies 8 meV per atom above another structure of this formula, one built by analogy with a form of BaAl₂Si₂O₈, in space group P2_1/c."]}, "run_times": {"this_property": ["Our DFT code, r²SCAN single point (52 atoms, 12 k-points): 11 s on 16 vCPUs (AMD EPYC).", "Our DFT code, r²SCAN single point, 5 runs (104 atoms, 1 k-point): from 28 s to 5.0 min (spin-polarised) on 4 vCPUs (Intel Xeon), summing to 10 min.", "Our DFT code, HSE06 single point (52 atoms, 8 k-points): 2.9 min on 32 vCPUs (AMD EPYC).", "Our DFT code, r²SCAN single point with band energies (52 atoms, 30 k-points, bands at 4 k-points): 19 s on 16 vCPUs (AMD EPYC).", "Our DFT code, r²SCAN single point with band energies (52 atoms, 30 k-points, bands at 12 k-points): 2.4 min on 4 vCPUs (Intel Xeon).", "Our DFT code, r²SCAN DFPT Γ-point phonons, permittivity and Born charges with their ground state (52 atoms, 12 k-points, further k-points of its own for the field's response): 3.9 min on 16 vCPUs (AMD EPYC).", "pydefect, finite-size charge corrections, 19 runs: 2 to 4 s each on 4 vCPUs, summing to 40 s.", "Its runs, timed or not, include those on the perfect crystal, and any on an element, but not those behind its hull of competing phases."]}}